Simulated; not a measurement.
{"formula": "C4H14N2O6P2Zn2", "space_group": "P2_1/c", "property": "band gap", "method": {"name": "HSE06, without phonons or spin–orbit coupling, but for the values that name the coupling", "program": "dft"}, "notes": ["Coordinates of k are in the reciprocal axes of the conventional cell."], "caution": "The crystal's structure or ground state is in some doubt; see the notes after the results.", "structure": {"cell": {"a": 8.289, "b": 8.046, "c": 7.929, "beta": 94.73}, "sites": [["N", "4e", 0.2113, 0.1457, 0.4383], ["H", "4e", 0.1434, 0.2515, 0.4301], ["H", "4e", 0.2077, 0.1064, 0.5606], ["H", "4e", 0.3497, 0.6587, 0.3679], ["H", "4e", 0.372, 0.2415, 0.2749], ["H", "4e", 0.3864, 0.5918, 0.1105], ["H", "4e", 0.4224, 0.2103, 0.9892], ["H", "4e", 0.4588, 0.5445, 0.8129], ["Zn", "4e", 0.1014, 0.5264, 0.7868], ["C", "4e", 0.3786, 0.1904, 0.4027], ["C", "4e", 0.4944, 0.0437, 0.4146], ["P", "4e", 0.1973, 0.6146, 0.419], ["O", "4e", 0.0945, 0.7286, 0.9213], ["O", "4e", 0.1282, 0.0121, 0.7873], ["O", "4e", 0.2301, 0.5375, 0.5938]], "relaxed_in": "r²SCAN+rVV10", "starting_structure": "a measured one from the Crystallography Open Database"}, "values": {"band_gap_eV": 7.07, "gap_type": "direct", "valence_top_at": "zone-boundary point k = (0.5, 0, 0)", "conduction_bottom_at": "zone-boundary point k = (0.5, 0, 0)", "least_direct_gap_eV": 7.07, "band_gap_with_spin_orbit_eV": 7.07}, "ground_state": {"method": "r²SCAN+rVV10", "program": "dft", "energy_above_hull_meV_per_atom": 63, "band_gap_eV": 5.72, "magnetic_order": "none"}, "notes_on_the_results": {"notes": ["The valence bands are as high at Γ, to within 0.01 eV.", "Spin–orbit coupling doesn't change the gap in r²SCAN on this structure, and so is taken not to change HSE06's.", "The remaining notes are on the crystal's structure and ground state.", "Its volume ends 6% smaller than in the measured structure from which it began."], "on_the_method": {"known_error": "In our tests on 19 crystals other than halides to which it gave over 6 eV, HSE06 missed the measured gap, mostly an edge of absorption, by 0.65 eV on average, and was usually too narrow."}}, "run_times": {"this_property": ["HSE06 single point with band energies (60 atoms, 12 k-points, bands at 6 k-points): 39 s on 16 vCPUs (AMD EPYC).", "r²SCAN single point, 2 runs (60 atoms): 9 s (3×3×3 k-mesh) and 20 s (90 k-points) on 16 vCPUs (AMD EPYC).", "r²SCAN single point with band energies, 2 runs (60 atoms, 3×3×3 k-mesh): 16 s (bands at 22 k-points) and 35 s (bands at 65 k-points) on 16 vCPUs (AMD EPYC).", "r²SCAN+SOC single point with band energies (60 atoms, 3×3×3 k-mesh, with a search for the band edges over many further k-points): 37 s on 16 vCPUs (AMD EPYC).", "Together these used 42 vCPU-minutes.", "Of these, the runs added for a study of the band edges with spin–orbit coupling (methods run: r²SCAN, r²SCAN+SOC) used 31 vCPU-minutes.", "A calculation may also rest on runs that weren't added for it."]}}